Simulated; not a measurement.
{"formula": "Pb3ZrTi2O9", "space_group": "Pmm2", "property": "Seebeck coefficient against doping and temperature", "of": {"carriers": "electrons"}, "method": {"name": "Boltzmann equation at a constant relaxation time, on HSE06's bands with spin–orbit coupling, as our own script fitted them to its levels and r²SCAN's", "program": "The DFT code and BoltzTraP2 26.3.1"}, "notes": ["BoltzTraP2 interpolated the bands from 329 k-points that symmetry leaves distinct, and misses further points near the edges by about 3 meV.", "Each mass is that of one parabolic band with as many electrons and the same conductivity or Seebeck coefficient.", "The values without an axis are for grains of all orientations side by side.", "While one sign of carrier conducts, the coefficient depends on how the relaxation time changes with energy, and not on its length. The second set of values has scattering in proportion to the density of states, which in doped crystals missed measurements by more, nearly always falling short, and sometimes had the wrong sign.", "The highest power factor is sought among the dopings of 10¹⁷ to 10²¹ per cm³ that give the coefficient the carriers' own sign, and leave the Fermi level within 0.5 eV of the gap.", "Doping only moves the Fermi level in the static crystal's bands, which is crude at 10²¹ per cm³. Phonon drag and polarons are left out, and whether the crystal can be so doped or so heated isn't calculated.", "The remaining notes are on the crystal's structure and ground state.", "The gap in r²SCAN is typically 20 to 30% too narrow, by our tests."], "caution": "Some of these results are doubtful; see the notes after them.", "values": {"net_doping_per_cm3": [1e+18, 1e+19, 1e+20, 1e+21], "seebeck_coefficient_microvolt_per_K": {"300 K": [-424, -251, -164, -75], "600 K": [-641, -446, -271, -113], "900 K": [-713, -515, -322, -139]}, "seebeck_coefficient_with_scattering_by_density_of_states_microvolt_per_K": {"300 K": [-299, -115, 0, -53], "600 K": [-462, -267, -100, -67], "900 K": [-563, -366, -184, -85]}, "seebeck_coefficient_by_axis_microvolt_per_K": {"a": {"300 K": [-417, -245, -175, -80], "600 K": [-650, -456, -282, -121], "900 K": [-722, -525, -331, -145]}, "b": {"300 K": [-429, -261, -174, -63], "600 K": [-639, -444, -265, -93], "900 K": [-698, -500, -306, -116]}, "c": {"300 K": [-432, -251, -125, -89], "600 K": [-623, -428, -254, -130], "900 K": [-714, -517, -326, -159]}}, "conductivity_over_relaxation_time_1e18_per_ohm_m_s": {"300 K": [0.048, 0.43, 2.9, 21], "600 K": [0.026, 0.26, 2.4, 19], "900 K": [0.021, 0.21, 2.0, 18]}, "conductivity_over_relaxation_time_by_axis_1e18_per_ohm_m_s": {"a": {"300 K": [0.067, 0.58, 3.7, 31], "600 K": [0.037, 0.37, 3.4, 30], "900 K": [0.031, 0.31, 3.0, 27]}, "b": {"300 K": [0.047, 0.42, 3.0, 22], "600 K": [0.027, 0.27, 2.5, 19], "900 K": [0.021, 0.21, 2.0, 16]}, "c": {"300 K": [0.031, 0.29, 1.9, 9.1], "600 K": [0.015, 0.15, 1.3, 9.7], "900 K": [0.012, 0.12, 1.1, 9.6]}}, "fermi_level_above_the_conduction_band_bottom_eV": {"300 K": [-0.06, 0.01, 0.09, 0.21], "600 K": [-0.22, -0.1, 0.03, 0.2], "900 K": [-0.41, -0.23, -0.05, 0.17]}, "conductivity_mass_in_electron_masses": {"300 K": [0.58, 0.66, 0.98, 1.3], "600 K": [1.1, 1.1, 1.2, 1.5], "900 K": [1.3, 1.3, 1.4, 1.6]}, "seebeck_mass_in_electron_masses": {"300 K": [0.58, 0.69, 1.5, 2.6], "600 K": [1.6, 1.6, 1.9, 2.1], "900 K": [1.8, 1.8, 1.9, 1.8]}, "highest_power_factor_over_relaxation_time_1e10_W_per_m_K2_s": {"300 K": 14, "600 K": 28, "900 K": 36}, "doping_at_that_power_factor_per_cm3": {"300 K": 6e+20, "600 K": 6e+20, "900 K": 6e+20}, "seebeck_coefficient_at_that_power_factor_microvolt_per_K": {"300 K": -105, "600 K": -155, "900 K": -176}, "gap_of_these_bands_eV": 3.23}, "structure": {"cell": {"a": 3.965, "b": 11.792, "c": 4.367}, "sites": [["Pb", "1a", 0, 0, 0], ["Pb", "2g", 0, 0.3251, 0.0011], ["Zr", "1d", 0.5, 0.5, 0.5586], ["Ti", "2h", 0.5, 0.1622, 0.5511], ["O", "1b", 0, 0.5, 0.6613], ["O", "1c", 0.5, 0, 0.6529], ["O", "1d", 0.5, 0.5, 0.1114], ["O", "2g", 0, 0.1625, 0.6438], ["O", "2h", 0.5, 0.163, 0.1517], ["O", "2h", 0.5, 0.3231, 0.6486]], "relaxed_in": "r²SCAN", "starting_structure": "a calculated one from the Materials Project"}, "ground_state": {"method": "r²SCAN", "program": "dft", "energy_above_hull_meV_per_atom": 23, "magnetic_order": "none"}, "notes_on_the_results": {"notes": ["The bands are r²SCAN's, corrected by a fit to HSE06's own levels at 62 k-points. Near the edges the fit misses a point that is left out of it by about 21 meV, on average.", "The bands have a gap of 3.23 eV, against a gap of 2.44 eV in r²SCAN with spin–orbit coupling.", "Within 0.3 eV of their bottom, the conduction bands have minima at the zone-boundary point k = (0, 0, 0.5) (one valley) and at the zone-boundary point k = (0, 0, 0.5) (one valley, 0.12 eV higher). Here k is in the reciprocal axes of the conventional cell. Near the conduction band's bottom the fit misses one of HSE06's own levels by 46 meV, so a valley there may be only the fit's, and the electrons' masses and coefficients may be well off. Valleys with a barrier of under 15 meV between them count as one."], "on_the_method": {"known_error": "In our only tests with gaps over 1 eV in r²SCAN, on three oxides and TiCoSb, whose gaps reach 2.2 eV, it fell short of all 14 measured coefficients, typically by a third."}}, "run_times": {"this_property": ["r²SCAN+SOC single point with band energies, 8 runs (15 atoms, 50 k-points): from 17 s (bands at 4 k-points) to 50 s (bands at 84 k-points) on 16 vCPUs (AMD EPYC), summing to 4.9 min.", "Gaussian-process model of a hybrid's correction to the bands, 5 runs: 2 to 5 s each on 4 vCPUs (AMD EPYC), summing to 16 s.", "HSE06+SOC single point with band energies, 4 runs (15 atoms, 18 k-points, light settings): from 2.2 min (bands at 12 k-points) to 3.9 min (bands at 18 k-points) on 16 vCPUs (AMD EPYC), summing to 13 min.", "BoltzTraP2, band interpolation and Boltzmann transport (15 atoms, 16 bands, 329 irreducible k-points): 8 s on 4 vCPUs (AMD EPYC).", "BoltzTraP2, band interpolation and search for valleys (15 atoms, 16 bands, 329 irreducible k-points): 4 s on 4 vCPUs (AMD EPYC).", "Together these used 4.8 vCPU-hours."]}}